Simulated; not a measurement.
{"series": "Loss of iPr-amd from Ga(iPr-amd)Z2 as a radical, in the gas", "what_changes": "the ligand Z, which stays", "about": "These values are gathered from the members' own records, and the series may have further members that aren't given here. A pair of members is compared in the methods that have both. The methods disagree on it if two put it in opposite orders, each by more than any stated margin, and it's otherwise too close to tell if one is within that margin. Signs are counted likewise. A percentage is null where the mean size is within the margin. Agreement between methods doesn't show that they're right.", "quantities": [{"quantity": "the reaction's enthalpy at 298 K, in kJ/mol", "methods_and_checks": ["Single points, in Gaussian bases, on PBE0-D3(BJ) structures, with shared vibrational and spin–orbit terms. CCSD(T) is in a triple-zeta basis, with MP2's correction to quadruple zeta. A member may never have been made. The check that follows covers only the members that are marked as within it. On 36 measured main-group bond enthalpies (nearly all to H, halogens or alkyls, and none of them to Ga or In), ωB97M-V is off by a mean of 10 kJ/mol (3.1%), and passes the marks that were set beforehand."], "members": [{"member": "GaMe2(iPr-amd) (Z = Me)", "ωB97M-V": 414.1, "PBE0-D3(BJ)": 403.1, "r²SCAN-D4": 394.2, "ωB97M(2)": 425.7, "CCSD(T)": 426.3}, {"member": "GaCl2(iPr-amd) (Z = Cl)", "ωB97M-V": 412.8, "PBE0-D3(BJ)": 402.2, "r²SCAN-D4": 391.3, "ωB97M(2)": 426.7, "CCSD(T)": 427.7}, {"member": "Ga(iPr-amd)3 (Z = iPr-amd, N,N'-diisopropylacetamidinato)", "ωB97M-V": 369.2, "PBE0-D3(BJ)": 343.8, "r²SCAN-D4": 330.9, "ωB97M(2)": 368.6}], "agreement": {"margin": 4.0, "all methods": {"on_each_member's_sign": {"agree": 3, "disagree": 0}, "on_each_pair's_order": {"agree": 2, "disagree": 0, "too_close_to_tell": 1}}, "PBE0-D3(BJ) against ωB97M-V": {"on_each_member's_sign": {"agree": 3, "disagree": 0}, "on_each_pair's_order": {"agree": 2, "disagree": 0, "too_close_to_tell": 1}, "mean_difference": -15.7, "mean_absolute_difference_as_percent_of_the_mean_size": 3.9, "mean_absolute_difference_in_changes_between_members_as_percent_of_their_mean_size": 33.0}, "r²SCAN-D4 against ωB97M-V": {"on_each_member's_sign": {"agree": 3, "disagree": 0}, "on_each_pair's_order": {"agree": 2, "disagree": 0, "too_close_to_tell": 1}, "mean_difference": -26.6, "mean_absolute_difference_as_percent_of_the_mean_size": 6.7, "mean_absolute_difference_in_changes_between_members_as_percent_of_their_mean_size": 41.0}, "ωB97M(2) against ωB97M-V": {"on_each_member's_sign": {"agree": 3, "disagree": 0}, "on_each_pair's_order": {"agree": 2, "disagree": 0, "too_close_to_tell": 1}, "mean_difference": 8.3, "mean_absolute_difference_as_percent_of_the_mean_size": 2.2, "mean_absolute_difference_in_changes_between_members_as_percent_of_their_mean_size": 32.3}, "CCSD(T) against ωB97M-V": {"on_each_member's_sign": {"agree": 2, "disagree": 0}, "on_each_pair's_order": {"agree": 0, "disagree": 0, "too_close_to_tell": 1}, "mean_difference": 13.5, "mean_absolute_difference_as_percent_of_the_mean_size": 3.3, "mean_absolute_difference_in_changes_between_members_as_percent_of_their_mean_size": null}}}]}